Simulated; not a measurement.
{"formula": "Ba2SrCaCu", "space_group": "P4/mmm", "property": "Bader charges", "method": {"name": "r²SCAN, with Bader's analysis of the density", "program": "our DFT code", "known_error": "In our tests on over 100 crystals, our DFT code's and VASP's mean charges of an element differed by 0.01 e in the median, and by about 0.3 e at most, in perchlorates, where our DFT code's match a calculation with all the electrons."}, "notes": ["A Bader charge is not an oxidation state: in a salt it's usually smaller, and in an alloy it also counts how the atoms share the space.", "Our own script averages the atoms' charges, and gives any maximum of the density on a bond between two like atoms of a non-metal or metalloid to those atoms.", "Electrons between the atoms, as in an electride, count as an atom's unless the density has a maximum there."], "values": {"mean_charges_e": {"Ba": 0.81, "Sr": -0.28, "Ca": 0.57, "Cu": -1.92}, "mean_basin_volumes_Å3": {"Ba": 42.2, "Sr": 68.3, "Ca": 39.5, "Cu": 49.6}}, "structure": {"cell": {"a": 6.368, "c": 5.961}, "sites": [["Ba", "2e", 0, 0.5, 0.5], ["Sr", "1a", 0, 0, 0], ["Ca", "1c", 0.5, 0.5, 0], ["Cu", "1d", 0.5, 0.5, 0.5]], "relaxed_in": "r²SCAN", "starting_structure": "a calculated one from the Alexandria database"}, "ground_state": {"method": "r²SCAN", "program": "our DFT code", "energy_above_hull_meV_per_atom": 88, "magnetic_order": "none"}, "run_times": {"this_property": ["Our DFT code, r²SCAN single point with Bader charges (5 atoms, 360 k-points): 27 s on 4 vCPUs (Intel Xeon)."]}}